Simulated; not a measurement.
{"formula": "Mg2RhPd", "space_group": "Fm-3m", "property": "vacancy", "of": {"defect": "Mg vacancy", "charge": 0}, "method": {"name": "r²SCAN supercell, relaxed in a fixed cell", "program": "dft", "known_error": "In 25 pure metals the vacancy's energy was 0.3 eV from the measured one on average and up to 1.1 eV off; no alloy or metallic compound was checked, and of magnetic compounds only two oxides, whose O vacancies were 0.3 and 0.9 eV too high."}, "notes": ["It is in a supercell of 64 atoms that repeats every 10.8 Å.", "In the compound the chemical potential of Mg is at most its element's, and wherever it is lower, the vacancy costs less by as much."], "values": {"formation_energy_with_its_atom_put_in_its_element_eV": 3.35, "the_same_with_no_atom_moved_eV": 3.42, "element_as": "hcp Mg (space group P6_3/mmc)", "change_of_net_moment_muB": 0.0}, "structure": {"cell": {"a": 6.226}, "sites": [["Mg", "8c", 0.25, 0.25, 0.25], ["Rh", "4a", 0, 0, 0], ["Pd", "4b", 0.5, 0.5, 0.5]], "relaxed_in": "r²SCAN", "starting_structure": "a calculated one from the Open Quantum Materials Database"}, "ground_state": {"method": "r²SCAN", "program": "dft", "energy_above_hull_meV_per_atom": 0, "magnetic_order": "none"}, "notes_on_the_results": {"notes": ["Relaxing moves the nearest atoms: 4 Rh by 0.04 Å inwards; 4 Pd by 0.06 Å inwards; 6 Mg by 0.02 Å inwards.", "A learned potential (PET-OMat) gave DFT its first guess, and found no other low minimum by pushing the atoms around this vacancy."]}, "run_times": {"this_property": ["The learned potential PET-OMat, relaxations of a supercell with a vacancy (63 atoms, 1 defect position): 28 s on 16 vCPUs (AMD EPYC).", "r²SCAN relaxation in a fixed cell, 2 runs (3×3×3 k-mesh, 3 steps): 25 s (63 atoms) and 27 s (64 atoms) on 16 vCPUs.", "r²SCAN single point, 4 runs (63 atoms): from 48 s (3×3×3 k-mesh) to 1.9 min (6×6×6 k-mesh) on 16 vCPUs (Intel Xeon), summing to 5.6 min.", "r²SCAN single point, 2 runs (4 atoms): 6 s (432 k-points) and 11 s (3,456 k-points) on 4 vCPUs (Intel Xeon).", "Together these used 1.9 vCPU-hours.", "Its runs, timed or not, include those on the perfect crystal, but not any shared ones behind its element's energy."]}}